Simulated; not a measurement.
{"formula": "La2CuFeO6", "space_group": "R-3", "property": "magnetic ground state among collinear orders", "method": {"name": "r²SCAN+U (U = 2.5 eV on Fe)", "program": "dft", "known_error": "On oxides and halides with a U in our tests, it told rightly whether a magnet has a net moment or is an antiferromagnet in 158 of 184, missed measured ordered moments by 0.3 μB on average, and gave an order to 10 of 11 that really have none. Its competing phases and elements may have used one too. Put on one zero, their energies agreed within 0.13 meV per atom in nine of ten, but about one magnetic run in fifty ended in another state."}, "notes": ["The moments are spins alone, and a site's is that within a sphere whose radius is about 0.4 of its atom's shortest bond."], "caution": "Some of these results are doubtful; see the notes after them.", "values": {"magnetic_order": "ferrimagnetic", "kind_of_order_is_decided_in_this_method": true, "net_moment_μB_per_formula_unit": 3.0, "magnetisation_T": 0.3, "site_moments_μB": {"Cu": -0.9, "Fe": 3.76, "O": -0.04}, "list_of_orders": [{"order": "parallel spins on Fe with Cu opposed", "energy_meV_per_magnetic_atom": 0}, {"order": "spins opposed in 1/6 of the Fe–Fe pairs at 5.47 Å", "energy_meV_per_magnetic_atom": 96}, {"order": "spins opposed in 2/3 of the Fe–Fe pairs at 5.47 Å", "energy_meV_per_magnetic_atom": 135}, {"order": "spins opposed in all of the Fe–Fe pairs at 5.47 Å", "energy_meV_per_magnetic_atom": 169}]}, "structure": {"cell": {"a": 5.543, "c": 13.299}, "sites": [["La", "6c", 0, 0, 0.2495], ["Cu", "3a", 0, 0, 0], ["Fe", "3b", 0, 0, 0.5], ["O", "18f", 0.0015, 0.4397, 0.2499]], "relaxed_in": "r²SCAN+U (U = 2.5 eV on Fe)", "starting_structure": "a calculated one, made by putting other elements into a structure from the Materials Project or the Crystallography Open Database and relaxing it with the learned potential PET-OMat"}, "ground_state": {"method": "r²SCAN+U", "program": "dft", "energy_above_hull_meV_per_atom": 0}, "notes_on_the_results": {"notes": ["By their coarse meshes of k-points, the list's energies can be several meV off.", "Spins are opposed in all of the Cu–Fe pairs at 3.89 Å and in none of the Cu–Cu pairs at 5.47 Å. The pairs that O bridges at over 140° are Cu–O–Fe at 3.89 Å (160°), all opposed.", "This is the lowest state found from 13 collinear starts. The list's distances and energies, per Cu or Fe atom, are from rougher runs with fewer k-points, on the structure relaxed from parallel spins. With the two compared states relaxed and with the full k-points, the best other state of short period whose large spins aren't parallel lies 118 meV per Cu or Fe atom higher. An order that turns over less often, as with two layers up and two down, lies closer to parallel spins, at +87 meV per Cu or Fe atom with the full k-points, but isn't counted as the best other state. The list leaves out further states, from +103 up.", "The crystal has moments on Cu, which has no U, and in our tests on such compounds the gap in r²SCAN+U was typically a third of HSE06's."]}}